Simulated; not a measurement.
{"material": "amorphous Al₆₄La₁₈Y₁₈ oxide", "nominal_atomic_percent": {"Al": 25.6, "La": 7.2, "O": 60.0, "Y": 7.2}, "how_its_cells_were_made": "The learned potential PET-MAD-S 1.6 cooled 6 melts of about 100 atoms (starting temperature 3300 to 4100 K) at 73 to 91 K/ps, with its pressure corrected to DFT's, to 45% of their starting temperature, and then to 300 K in a few ps. VASP, in r²SCAN+rVV10 without spin, then relaxed each glass's atoms and volume at 0 K. Springs kept the hot anions from pairing. So fast a quench leaves more disorder than a real glass has, and the composition may really crystallise or unmix.", "cell": "Number 5 of 6. One cell's values scatter about the glass's.", "atoms_in_the_cell": {"Al": 26, "La": 7, "O": 60, "Y": 7}, "structure": {"method": "A learned potential's quench, last relaxed in r²SCAN+rVV10 by our DFT code.", "cubic_cell_side_angstrom": 10.782, "positions_angstrom": {"Al": [[5.56, 3.36, 0.4], [1.21, 0.95, 1.76], [3.43, 7.28, 3.36], [1.66, 5.49, 4.95], [1.54, 5.45, 1.72], [8.26, 8.84, 6.58], [6.39, 7.93, 2.28], [7.13, 6.55, 8.67], [5.32, 8.93, 7.48], [8.8, 6.17, 3.28], [8.2, 5.11, 5.94], [3.88, 10.52, 1.95], [10.15, 6.53, 6.83], [7.04, 10.77, 1.33], [8.02, 1.58, 6.01], [7.25, 5.55, 0.67], [9.15, 9.68, 9.85], [4.3, 6.64, 0.48], [2.39, 3.2, 10.53], [0.39, 1.84, 9.43], [0.27, 8.12, 4.67], [4.91, 2.05, 5.84], [10.73, 7.05, 10.02], [5.74, 1.18, 8.56], [5.93, 9.28, 10.25], [4.34, 4.99, 8.91]], "La": [[10.54, 10.59, 7.09], [6.87, 3.24, 3.51], [5.19, 5.97, 5.83], [2.74, 10.16, 5.24], [2.41, 10.19, 9.45], [8.0, 3.32, 8.68], [3.13, 3.17, 3.43]], "O": [[4.04, 3.59, 10.03], [0.22, 2.08, 2.74], [6.62, 8.36, 6.27], [10.4, 0.14, 9.55], [9.74, 1.96, 6.66], [7.49, 5.82, 4.53], [0.08, 10.4, 1.83], [9.15, 4.44, 2.98], [8.79, 9.24, 8.18], [5.06, 2.87, 2.02], [8.06, 5.93, 9.99], [3.24, 1.66, 5.36], [7.23, 9.49, 2.66], [1.04, 6.84, 5.88], [7.4, 3.81, 0.9], [7.55, 9.99, 10.61], [8.71, 1.89, 4.32], [8.09, 1.22, 1.88], [5.48, 5.31, 0.55], [0.29, 9.95, 4.76], [1.83, 9.27, 7.37], [4.14, 7.7, 7.02], [5.98, 5.24, 8.3], [3.65, 6.42, 9.69], [1.07, 5.1, 3.35], [8.31, 10.37, 5.58], [1.46, 8.1, 9.91], [4.34, 9.89, 3.51], [6.23, 8.07, 8.9], [6.23, 2.22, 9.93], [5.46, 8.01, 0.73], [8.24, 6.24, 7.3], [1.59, 3.83, 5.5], [10.0, 7.48, 3.36], [7.6, 6.66, 2.0], [1.92, 8.18, 3.67], [9.92, 5.13, 5.74], [0.36, 6.18, 0.71], [7.25, 1.26, 7.66], [3.0, 6.62, 1.73], [5.33, 10.65, 0.92], [2.21, 3.95, 1.27], [6.32, 1.36, 5.04], [4.97, 3.64, 4.96], [9.74, 2.72, 10.02], [1.45, 1.15, 8.09], [7.6, 3.52, 6.19], [1.38, 3.43, 9.16], [2.78, 1.01, 2.53], [1.59, 1.56, 0.09], [9.79, 8.34, 10.74], [5.21, 7.43, 3.48], [3.35, 5.01, 7.45], [9.7, 8.05, 6.0], [5.07, 10.27, 8.97], [2.71, 9.65, 0.98], [4.8, 10.26, 6.38], [3.3, 5.92, 4.49], [4.63, 2.15, 7.57], [0.05, 6.41, 8.41]], "Y": [[2.48, 2.96, 7.27], [10.39, 3.27, 4.62], [0.89, 8.45, 1.46], [2.26, 7.11, 7.98], [9.39, 2.9, 1.33], [6.15, 9.95, 4.72], [9.4, 10.78, 3.45]]}}, "density": {"method": "The volume that VASP's r²SCAN+rVV10 gave after the learned potential's quench.", "known_error": "It was 4% from the measured density (root mean square) in 45 oxide glasses and dense films.", "g_per_cm3": 4.31}, "thermal_conductivity": {"method": "Calculated by the harmonic theory of Allen and Feldman, in r²SCAN+rVV10 without spin, by our plane-wave PAW DFT code. That relaxed the cell's atoms again at its volume, to 0.003 eV/Å, and found its force constants by perturbation theory, at 500 eV and Γ. They were interpolated to 4×4×4 wavevectors, with the long-ranged forces of the Born charges. A mode's diffusivity sums its couplings to the others by the heat flux, and we gave that sum's delta function a Gaussian's standard deviation of 1.3 meV, which is four spacings of the lower half of the modes. The modes have Bose–Einstein statistics, and the structure is frozen at every temperature. Anharmonicity, the long free paths of sound waves, any electrons' heat and a film's interfaces are left out.", "known_error": "It usually reads low, and it failed its check on films. For about 55 bulk oxide glasses at room temperature, it gave a median 0.8 of the measured value, and 0.65 to 1.1 for eight in ten. About a quarter of those were measured as diffusivities, which we multiplied by our own heat capacities. For 19 oxide and nitride films the median was 0.8 too, but that range was 0.5 to 1.6, and it predicted the changes between one laboratory's films no better than assuming none. In–Zn and In–Ga–Zn oxides read 0.45 to 0.75, and no oxide of Hf or Zr could be checked. Other temperatures are nearly unchecked, and the cold values can be much lower still, as Si₃N₄'s was at 100 K.", "at_300_k_w_per_m_k": 0.936, "along_x_y_and_z_at_300_k_w_per_m_k": [0.965, 0.873, 0.97], "by_temperature_w_per_m_k": {"100 K": 0.414, "150 K": 0.612, "200 K": 0.757, "250 K": 0.861, "300 K": 0.936, "400 K": 1.03, "500 K": 1.08, "600 K": 1.12}}, "dielectric_response": {"method": "Perturbation theory in r²SCAN+rVV10 by our DFT code, on a shifted 2×2×2 mesh, with the ions' part from the harmonic modes at Γ. One soft mode can dominate that part in a cell.", "known_error": "These weren't themselves checked against measurements. In 356 oxide cells both constants were a median 2% above those of a method in VASP, whose static constant erred by about 25% against measured oxides. That one was 1.6 to 1.8 times too high for five of nine films with much La or Zr, and only 0.4 to 0.6 of the four highest measured constants, those of Nb₂O₅, SrTa₂O₆, LaLuO₃ and a bismuth borate.", "electronic_dielectric_constant": 3.32, "static_dielectric_constant": 13.2, "mean_born_charges_e": {"Al": 2.73, "La": 3.9, "O": -2.07, "Y": 3.66}}, "run_times": ["r²SCAN+rVV10 relaxation, perturbation theory with a field and Allen–Feldman sums in our DFT code (100 atoms): 530 s on 16 vCPUs (AMD EPYC)."]}